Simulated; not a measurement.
{"formula": "PbMg2Cl6", "space_group": "P-31m", "property": "refractive index and optical absorption", "method": {"name": "r²SCAN with spin–orbit coupling, by independent particles, with the shift that would give HSE06's gap without the coupling, and without excitons, local fields or phonons", "program": "dft", "known_error": "In our tests it missed 15 measured gaps of compounds of Tl, Pb or Bi by 0.4 eV on average, mostly too low, and eight refractive indices were 4% too high."}, "notes": ["Each transition is smeared by 0.1 eV, which limits how well an onset is placed.", "In our tests on five halides of Tl or Pb, HSE06's gap with the coupling was 0.4 to 1.0 eV narrower than the measured one.", "The remaining notes are on the crystal's structure and ground state.", "Without spin–orbit coupling, the gap in r²SCAN+rVV10 of a halide of Tl or Pb is typically about 10% too narrow.", "With spin–orbit coupling a gap in r²SCAN+rVV10 is usually too narrow, so it needn't be nearer the real one than the gap without."], "structure": {"cell": {"a": 6.466, "c": 6.155}, "sites": [["Pb", "1a", 0, 0, 0], ["Mg", "2d", "1/3", "2/3", 0.5], ["Cl", "6k", 0.3659, 0, 0.2706]], "relaxed_in": "r²SCAN+rVV10", "starting_structure": "a calculated one from the Alexandria database"}, "values": {"refractive_index_at_long_wavelengths": 1.87, "electronic_permittivity": 3.5, "refractive_index_at_589_nm": 1.92, "refractive_index_at_589_nm_by_polarisation": {"across c": 1.92, "along c": 1.93}, "birefringence_at_long_wavelengths": 0.006, "birefringence_at_589_nm": 0.008, "abbe_number": 23, "onset_of_direct_absorption_at_1_per_μm_eV": 4.2, "onset_above_band_gap_eV": 0.0, "onset_of_direct_absorption_at_10_per_μm_eV": 4.39, "direct_absorption_at_589_nm_per_μm": 0, "efficiency_of_an_ideal_solar_cell_0.5_μm_thick_by_direct_absorption_percent": 0.0}, "ground_state": {"method": "r²SCAN+rVV10", "program": "dft", "energy_above_hull_meV_per_atom": 23, "magnetic_order": "none"}, "notes_on_the_results": {"notes": ["Every transition is moved up by 0.52 eV, which without the coupling would make the least direct gap 5.31 eV, as in HSE06. The coupling narrows r²SCAN's least direct gap by 1.11 eV, to 3.68 eV, which the shift makes 4.20 eV. The band gap is taken as 4.20 eV too, since the change in r²SCAN's would leave the one in HSE06 at 4.21 eV, above that direct gap.", "Up to 11 eV, the mean ε₂, smoothed by 0.1 eV, has peaks of 2.4 at 4.7 eV, 3.3 at 5.8 eV and 3.6 at 7.3 eV.", "Without the coupling, by the same functional and shift, absorption would reach 1 per μm at 5.31 eV, which is 0.05 eV above its band gap of 5.26 eV; the index at 589 nm would be 1.89; the Abbe number would be 28.9; a film's efficiency would be 0.0%."]}, "run_times": {"this_property": ["r²SCAN single point, 2 runs (9 atoms): 5 s (4×4×4 k-mesh) and 13 s (6×6×6 k-mesh) on 4 vCPUs.", "r²SCAN single point with band energies, 3 runs (9 atoms, 4×4×4 k-mesh): from 4 s (bands at 12 k-points) to 16 s (bands at 52 k-points) on 4 vCPUs, summing to 27 s.", "HSE06 single point with band energies (9 atoms, 3×3×3 k-mesh, bands at 6 k-points): 7 s on 16 vCPUs (AMD EPYC).", "r²SCAN+SOC single point with band energies (9 atoms, 4×4×4 k-mesh, with a search for the band edges over many further k-points): 9 s on 16 vCPUs (Intel Xeon).", "r²SCAN+SOC single point with independent-particle optics (9 atoms, 5×5×5 k-mesh, 20×20×20 k-mesh for the optics, 160 bands): 3.7 min on 16 vCPUs (AMD EPYC).", "r²SCAN single point with independent-particle optics (9 atoms, 5×5×5 k-mesh, 20×20×20 k-mesh for the optics, 80 bands): 64 s on 16 vCPUs (Intel Xeon).", "r²SCAN single point with independent-particle optics (9 atoms, 96 k-points, 80 bands, k·p interpolation between the k-points): 43 s on 4 vCPUs (Intel Xeon).", "Together these used 87 vCPU-minutes."]}}